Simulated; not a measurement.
{"formula": "Ta2Nb5Mo4", "space_group": "C2/m", "property": "Bader charges", "method": {"name": "r²SCAN, with Bader's analysis of the density", "program": "our DFT code", "known_error": "In our tests on over 100 crystals, our DFT code's and VASP's mean charges of an element differed by 0.01 e in the median, and by about 0.3 e at most, in perchlorates, where our DFT code's match a calculation with all the electrons."}, "notes": ["Sites are numbered by element in the order of the structure's list, and are given only where an element's atoms differ by 0.05 e or more.", "A Bader charge is not an oxidation state: in a salt it's usually smaller, and in an alloy it also counts how the atoms share the space.", "Our own script averages the atoms' charges, and gives any maximum of the density on a bond between two like atoms of a non-metal or metalloid to those atoms.", "Electrons between the atoms, as in an electride, count as an atom's unless the density has a maximum there.", "The values leave out spin–orbit coupling."], "values": {"mean_charges_e": {"Ta": 0.39, "Nb": 0.35, "Mo": -0.63}, "charges_of_unlike_sites_e": {"Nb1": 0.6, "Nb2": 0.34, "Nb3": 0.23}, "mean_basin_volumes_Å3": {"Ta": 16.6, "Nb": 16.1, "Mo": 18.4}}, "structure": {"cell": {"a": 16.514, "b": 3.232, "c": 7.291, "beta": 105.86}, "sites": [["Ta", "4i", 0.0876, 0, 0.4505], ["Nb", "2a", 0, 0, 0], ["Nb", "4i", 0.1773, 0, 0.9084], ["Nb", "4i", 0.268, 0, 0.3576], ["Mo", "4i", 0.364, 0, 0.8176], ["Mo", "4i", 0.4539, 0, 0.2727]], "relaxed_in": "r²SCAN", "starting_structure": "a calculated one from the Alexandria database"}, "ground_state": {"method": "r²SCAN", "program": "our DFT code", "energy_above_hull_meV_per_atom": 0, "magnetic_order": "none"}, "run_times": {"this_property": ["Our DFT code, r²SCAN single point with Bader charges (11 atoms, 525 k-points): 20 s on 16 vCPUs (AMD EPYC)."]}}